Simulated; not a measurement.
{"formula": "K4Ce3TiS8", "space_group": "R-3m", "property": "a calculation that gave no result", "of": {"calculation": "an absorption spectrum", "settings": {"gap": "HSE06", "wavelength": 589, "thickness": 500}}, "method": {"name": "an absorption spectrum, for the crystal as relaxed in r²SCAN+rVV10", "program": "dft"}, "notes": ["The remaining notes are on the crystal's structure and ground state.", "r²SCAN leaves the 4f electron of trivalent Ce at the Fermi level, which can make an insulator a metal. A partly filled 4f shell has several states in r²SCAN, and a calculation can end in one that is up to 0.1 eV per atom above the lowest.", "Beside the open 4f shell of trivalent Ce, Eu or Yb, the gap in r²SCAN+rVV10 usually opens at the 4f levels, and was 4 to 8 times too narrow in our tests on five oxides.", "r²SCAN+rVV10 can choose the wrong magnetic order, or give one to a crystal that really has none."], "caution": "The crystal's structure or ground state is in some doubt; see the notes after the results.", "structure": {"cell": {"a": 8.177, "c": 21.786}, "sites": [["K", "3a", 0, 0, 0], ["K", "9e", 0.5, 0, 0], ["Ce", "9d", 0.5, 0, 0.5], ["Ti", "3b", 0, 0, 0.5], ["S", "6c", 0, 0, 0.2385], ["S", "18h", 0.1543, 0.8457, 0.5668]], "relaxed_in": "r²SCAN+rVV10", "starting_structure": "a calculated one from the Alexandria database"}, "ground_state": {"method": "r²SCAN+rVV10", "program": "dft", "energy_above_hull_meV_per_atom": 55, "magnetic_order": "ferromagnetic", "kind_of_order_is_decided_in_this_method": false}, "notes_on_the_results": {"notes": ["It stopped with an error.", "The remaining notes are on the crystal's structure and ground state.", "The magnetic order is undecided, since an order that lay near or below parallel spins in rougher runs has no final run on this structure.", "A distortion to a lower symmetry shifts atoms by up to 0.03 Å, which is averaged out in the structure that is given."]}, "run_times": {"this_calculation": ["The DFT code, check of an input that wasn't run, unfinished: 1 s on 16 vCPUs (Intel Xeon)."]}}